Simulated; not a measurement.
{"material": "amorphous SiO₂/largely crystalline HfO₂ with an oxide layer of 75% Nb and 25% Ca", "family": "dipole layers between amorphous silica and largely crystalline hafnia", "design": {"dopant": "Ca", "codopant": "Nb", "share": 75}, "added_cations_1e14_per_cm2": {"Ca": 1.81, "Nb": 5.44}, "method": "Learned potentials made this structure. NEP89 quenched the two films, and PET-MAD relaxed them, and then, with every mass set to 25 u, melted the middle of the stack at 5000 K, held it at 3200 K for 4.5 ps, cooled it to 1400 K in 9 ps and then to 100 K, and relaxed it. r²SCAN at 500 eV (PAW, Γ point, dipole correction) then relaxed it for up to 12 steps, towards 0.12 eV/Å. Atoms tagged 0 stayed where the potentials put them, and those tagged 2 moved as one body. The undoped stacks' and crystalline oxides' values were calculated beforehand in the DFT code, with the same PAW files. A threshold shift is the vacuum step of a blank, which is the same stack with a layer of HfO₂, less this stack's.", "check_against_measurements": "This method missed its check: for six elements, differences between mean shifts were 0.32 V off, where 0.25 was allowed and predicting no change gives 0.44. That supports a large change's direction, and not its size. The other quantities are unchecked. No measured shift was compared for Ca. No measured shift was compared for Nb.", "limits": "There is no silicon channel, gate metal or fixed charge, and the layer was put at the interface by hand. The potentials have no explicit long-range electrostatics. PET-MAD's energies favour large dipoles more than r²SCAN's do, so it probably exaggerates differences between layers. The slab's free faces can set its gap. The melt's height is fixed by an assumed volume for each oxide, which the added thickness mostly repeats.", "note": "This is one small glass. Its step scatters from glass to glass by 0.6 to 1.2 V, depending on the layer, so only the mean of many is a prediction. A state's shares are as the DFT code divides it among the atoms, and another division would give other shares.", "zero_of_the_shifts": "The blank only adds HfO₂ to HfO₂, which should shift nothing, yet its vacuum step lies 0.26 ± 0.05 V from that of the stack with no layer, for an unknown cause. So the zero of these shifts is unsure by about that much, and those from the blank were mostly more negative than the measured ones.", "threshold_shift_of_all_cells_V": {"mean": -0.289, "standard_error": 0.073, "cells": 126, "mean_from_the_stack_with_no_layer": -0.029}, "r2SCAN": {"vacuum_step_hafnia_less_silica_eV": -1.401, "slab_gap_eV": 2.679, "highest_filled_state_shares": {"O": 0.94, "Si": 0.04, "Hf": 0.0, "Nb": 0.0, "Ca": 0.02}, "lowest_empty_state_shares": {"O": 0.33, "Si": 0.0, "Hf": 0.04, "Nb": 0.63, "Ca": 0.0}, "threshold_shift_V": 0.347, "largest_force_left_eV_per_angstrom": 0.111, "dopants": {"Ca": {"effective_coordination_number": 4.47, "oxygen_bond_angstrom": 2.355, "share_of_its_oxygens_on_Si": 0.1, "share_of_its_oxygens_on_Hf": 0.5}, "Nb": {"effective_coordination_number": 4.79, "oxygen_bond_angstrom": 1.937, "share_of_its_oxygens_on_Si": 0.19, "share_of_its_oxygens_on_Hf": 0.54}}, "Si_O_Si_bridges": 44, "oxygens_on_one_Si": 8, "O_O_bonds": 0}, "structure_from_the_learned_potentials": {"cell_angstrom": [10.5, 10.5, 30.0], "elements": "O Si O O O Si Si Si Si O O Si O O Si O O Si O O O Si O O O O O Si Si Si O O O O O Si O Si O Si O O O Si Si O O O Si Si O O Si O Si O O O O O O Si O O Si O O O O O O Si Hf O O Hf O Hf O Hf O O Hf O Hf O O O O O Hf Hf Hf O O Hf O O O Hf O Hf O Hf O O O O Hf Hf Hf Hf O Hf O O O Hf O O O O O Hf O Hf O O O O Hf O O O O Hf O O O O O Hf O O Nb O O O O Nb Nb O O O Ca O O O O Nb O O O Nb O O Nb Ca O", "tags": "0001011010000111101011011110001101000101110000011001111010000110010101112222112111222211111122212211222211112211122221122121221111122111212222111111111111111111111111111", "positions_angstrom": [[9.705, 2.914, 5.547], [5.353, 4.503, 6.958], [2.316, 9.972, 6.072], [6.362, 3.604, 10.73], [0.91, 6.389, 7.888], [9.022, 5.792, 12.459], [4.993, 0.272, 12.095], [0.956, 6.766, 6.289], [1.336, 6.003, 13.334], [6.154, 0.969, 8.154], [7.594, 1.298, 5.985], [10.492, 2.656, 8.698], [0.578, 3.699, 7.602], [7.64, 8.74, 10.284], [4.916, 2.891, 10.928], [1.888, 7.358, 10.356], [1.593, 10.087, 10.582], [9.18, 1.547, 6.324], [5.217, 10.281, 10.523], [6.654, 5.392, 6.579], [10.47, 1.736, 12.421], [1.136, 8.526, 11.149], [1.204, 1.643, 9.076], [1.167, 8.21, 15.729], [10.097, 8.397, 10.756], [4.96, 1.903, 12.186], [9.326, 4.183, 12.36], [7.882, 5.614, 7.584], [3.874, 9.891, 6.609], [2.011, 6.292, 9.074], [0.009, 6.544, 12.598], [6.202, 6.355, 10.071], [5.508, 2.968, 6.441], [1.893, 4.761, 12.517], [10.183, 0.298, 5.974], [0.75, 9.684, 6.537], [4.953, 0.424, 5.906], [7.622, 7.156, 9.909], [9.308, 1.839, 7.922], [2.441, 4.045, 11.197], [9.584, 0.203, 9.999], [4.041, 4.227, 11.162], [0.666, 5.363, 5.465], [6.073, 1.426, 6.588], [3.725, 6.947, 6.771], [9.153, 5.271, 6.74], [5.13, 4.514, 8.579], [1.936, 4.831, 9.821], [9.402, 2.728, 11.684], [10.303, 4.247, 6.281], [4.221, 5.457, 6.314], [9.848, 3.071, 10.129], [0.611, 0.181, 9.406], [8.726, 9.976, 12.438], [6.313, 4.782, 9.65], [3.804, 10.355, 8.173], [8.0, 1.907, 11.97], [2.442, 7.147, 5.835], [4.506, 8.368, 6.534], [0.769, 9.697, 8.171], [0.193, 8.203, 6.072], [8.929, 9.502, 10.911], [6.308, 10.445, 12.972], [7.91, 7.113, 8.235], [4.909, 0.551, 9.122], [1.247, 9.105, 12.667], [7.689, 4.542, 8.805], [4.406, 2.022, 9.648], [3.37, 6.848, 8.367], [3.577, 10.26, 12.669], [8.533, 6.319, 10.97], [7.768, 0.682, 13.031], [0.945, 6.513, 24.096], [0.936, 2.51, 22.528], [0.944, 5.036, 22.712], [4.443, 1.259, 24.108], [6.172, 9.472, 20.928], [1.698, 0.814, 12.48], [2.694, 5.362, 24.528], [0.89, 0.403, 20.471], [5.261, 5.494, 16.028], [6.666, 2.924, 16.986], [6.192, 3.922, 23.002], [6.194, 0.11, 24.535], [0.941, 1.255, 24.108], [7.94, 10.289, 22.714], [0.87, 7.16, 18.585], [9.716, 5.969, 16.842], [9.727, 9.475, 20.921], [2.736, 4.247, 20.905], [6.227, 2.86, 18.939], [4.474, 0.351, 20.446], [7.943, 6.511, 24.099], [4.439, 7.759, 22.521], [0.943, 10.291, 22.707], [9.601, 8.171, 19.328], [2.691, 2.552, 24.482], [7.938, 2.512, 22.522], [9.681, 1.482, 20.499], [7.909, 0.372, 20.478], [6.195, 7.802, 24.476], [7.942, 1.26, 24.106], [4.444, 10.287, 22.719], [2.693, 3.92, 23.006], [8.946, 10.404, 16.818], [4.341, 1.732, 18.899], [4.57, 9.295, 19.014], [4.045, 9.074, 15.173], [6.192, 9.174, 23.004], [9.692, 9.176, 22.992], [6.35, 8.08, 19.334], [2.664, 2.877, 19.349], [2.309, 5.06, 16.947], [4.443, 6.506, 24.103], [2.686, 7.804, 24.473], [9.685, 2.556, 24.484], [7.938, 7.762, 22.514], [1.033, 5.62, 20.417], [5.137, 6.478, 18.779], [9.694, 5.367, 24.526], [4.442, 5.035, 22.713], [7.951, 9.402, 19.118], [9.693, 7.807, 24.463], [4.546, 5.589, 20.518], [4.439, 2.508, 22.523], [2.691, 9.173, 22.998], [4.248, 4.237, 18.748], [0.885, 5.551, 14.815], [2.673, 1.414, 20.769], [6.261, 6.661, 20.883], [7.99, 5.494, 20.476], [9.694, 0.112, 24.524], [6.193, 5.36, 24.527], [9.691, 4.204, 20.884], [2.8, 6.718, 20.122], [9.672, 2.948, 19.02], [2.688, 0.11, 24.527], [6.109, 4.152, 20.754], [7.942, 5.039, 22.711], [0.945, 7.761, 22.51], [6.19, 2.553, 24.477], [9.691, 3.924, 23.007], [0.689, 9.57, 18.877], [2.782, 9.917, 17.534], [0.913, 6.35, 16.518], [1.074, 1.695, 18.772], [7.878, 1.577, 18.781], [8.11, 6.03, 13.733], [1.675, 0.249, 14.507], [4.093, 5.704, 17.331], [2.446, 8.541, 18.846], [9.807, 6.68, 20.656], [2.254, 2.456, 11.461], [7.992, 1.221, 14.554], [7.611, 5.403, 15.742], [6.173, 1.43, 20.563], [7.977, 4.158, 18.979], [6.068, 8.249, 17.209], [9.484, 2.51, 16.975], [2.346, 8.906, 14.393], [0.935, 4.204, 19.029], [2.591, 9.414, 20.67], [3.234, 7.459, 17.369], [4.814, 9.524, 16.89], [5.956, 0.393, 16.665], [2.482, 7.145, 13.58], [7.961, 1.391, 16.499], [0.658, 0.374, 16.781], [8.009, 6.907, 18.96]]}, "structure_after_r2SCAN": {"cell_angstrom": [10.5, 10.5, 30.0], "elements": "O Si O O O Si Si Si Si O O Si O O Si O O Si O O O Si O O O O O Si Si Si O O O O O Si O Si O Si O O O Si Si O O O Si Si O O Si O Si O O O O O O Si O O Si O O O O O O Si Hf O O Hf O Hf O Hf O O Hf O Hf O O O O O Hf Hf Hf O O Hf O O O Hf O Hf O Hf O O O O Hf Hf Hf Hf O Hf O O O Hf O O O O O Hf O Hf O O O O Hf O O O O Hf O O O O O Hf O O Nb O O O O Nb Nb O O O Ca O O O O Nb O O O Nb O O Nb Ca O", "tags": "0001011010000111101011011110001101000101110000011001111010000110010101112222112111222211111122212211222211112211122221122121221111122111212222111111111111111111111111111", "positions_angstrom": [[9.705, 2.914, 5.547], [5.353, 4.503, 6.958], [2.316, 9.972, 6.072], [6.386, 3.582, 10.728], [0.91, 6.389, 7.888], [9.104, 5.79, 12.423], [5.051, 0.233, 12.064], [0.956, 6.766, 6.289], [1.436, 6.0, 13.217], [6.154, 0.969, 8.154], [7.594, 1.298, 5.985], [10.492, 2.656, 8.698], [0.578, 3.699, 7.602], [7.644, 8.726, 10.266], [4.946, 2.866, 10.936], [1.914, 7.346, 10.354], [1.601, 10.079, 10.563], [9.18, 1.547, 6.324], [5.259, 10.26, 10.495], [6.654, 5.392, 6.579], [10.513, 1.718, 12.39], [1.143, 8.509, 11.128], [1.204, 1.643, 9.076], [1.482, 8.142, 15.634], [10.124, 8.388, 10.674], [4.978, 1.862, 12.185], [9.373, 4.168, 12.354], [7.882, 5.614, 7.584], [3.874, 9.891, 6.609], [2.011, 6.292, 9.074], [0.105, 6.535, 12.486], [6.217, 6.335, 10.089], [5.508, 2.968, 6.441], [1.931, 4.706, 12.455], [10.183, 0.298, 5.974], [0.75, 9.684, 6.537], [4.953, 0.424, 5.906], [7.632, 7.139, 9.906], [9.308, 1.839, 7.922], [2.482, 4.005, 11.136], [9.587, 0.205, 9.968], [4.077, 4.206, 11.15], [0.666, 5.363, 5.465], [6.073, 1.426, 6.588], [3.725, 6.947, 6.771], [9.153, 5.271, 6.74], [5.13, 4.514, 8.579], [1.967, 4.813, 9.786], [9.439, 2.721, 11.664], [10.303, 4.247, 6.281], [4.221, 5.457, 6.314], [9.871, 3.094, 10.121], [0.617, 0.183, 9.395], [8.789, 9.936, 12.383], [6.313, 4.766, 9.652], [3.804, 10.355, 8.173], [8.043, 1.876, 11.884], [2.442, 7.147, 5.835], [4.506, 8.368, 6.534], [0.769, 9.697, 8.171], [0.193, 8.203, 6.072], [8.95, 9.479, 10.849], [6.377, 10.424, 12.927], [7.91, 7.113, 8.235], [4.909, 0.551, 9.122], [1.269, 9.074, 12.645], [7.689, 4.542, 8.805], [4.413, 2.011, 9.656], [3.37, 6.848, 8.367], [3.636, 10.165, 12.593], [8.564, 6.309, 10.953], [7.842, 0.648, 12.946], [1.342, 6.428, 23.851], [1.333, 2.426, 22.283], [1.342, 4.951, 22.467], [4.84, 1.174, 23.864], [6.563, 9.401, 20.684], [1.735, 0.791, 12.429], [3.091, 5.277, 24.284], [1.272, 0.331, 20.243], [5.584, 5.418, 15.782], [7.039, 2.942, 16.795], [6.589, 3.837, 22.757], [6.592, 0.026, 24.29], [1.338, 1.171, 23.863], [8.338, 10.204, 22.469], [1.286, 7.104, 18.403], [10.017, 5.923, 16.796], [10.126, 9.386, 20.684], [3.126, 4.167, 20.671], [6.591, 2.816, 18.734], [4.865, 0.291, 20.221], [8.34, 6.427, 23.854], [4.836, 7.675, 22.276], [1.34, 10.206, 22.462], [9.986, 8.092, 19.091], [3.088, 2.468, 24.238], [8.335, 2.427, 22.278], [10.05, 1.399, 20.262], [8.284, 0.289, 20.242], [6.592, 7.717, 24.231], [8.339, 1.176, 23.862], [4.841, 10.202, 22.475], [3.09, 3.835, 22.762], [9.28, 10.338, 16.57], [4.73, 1.671, 18.687], [4.949, 9.235, 18.792], [4.299, 9.051, 14.977], [6.589, 9.089, 22.759], [10.089, 9.092, 22.748], [6.731, 8.011, 19.083], [3.051, 2.803, 19.127], [2.668, 5.059, 16.691], [4.84, 6.422, 23.859], [3.083, 7.72, 24.229], [10.082, 2.471, 24.24], [8.335, 7.677, 22.269], [1.434, 5.559, 20.189], [5.559, 6.377, 18.54], [10.091, 5.282, 24.281], [4.839, 4.951, 22.468], [8.346, 9.335, 18.881], [10.09, 7.722, 24.219], [4.937, 5.532, 20.281], [4.836, 2.423, 22.278], [3.088, 9.088, 22.754], [4.608, 4.167, 18.513], [1.009, 5.526, 14.692], [3.058, 1.34, 20.539], [6.642, 6.603, 20.657], [8.377, 5.436, 20.251], [10.091, 0.027, 24.279], [6.59, 5.276, 24.282], [10.082, 4.126, 20.651], [3.212, 6.637, 19.894], [10.055, 2.892, 18.809], [3.085, 0.025, 24.282], [6.505, 4.084, 20.52], [8.339, 4.954, 22.466], [1.342, 7.676, 22.265], [6.587, 2.468, 24.233], [10.088, 3.839, 22.763], [1.053, 9.518, 18.635], [3.157, 9.902, 17.336], [1.193, 6.298, 16.387], [1.442, 1.647, 18.571], [8.229, 1.513, 18.558], [8.272, 6.045, 13.737], [1.845, 0.208, 14.428], [4.455, 5.64, 17.1], [2.837, 8.51, 18.601], [10.199, 6.602, 20.417], [2.307, 2.416, 11.416], [8.154, 1.21, 14.43], [7.907, 5.241, 15.71], [6.56, 1.361, 20.349], [8.371, 4.106, 18.755], [6.438, 8.202, 16.972], [9.856, 2.426, 16.776], [2.579, 8.878, 14.235], [1.314, 4.164, 18.79], [2.969, 9.342, 20.436], [3.674, 7.442, 17.18], [5.169, 9.46, 16.664], [6.302, 0.354, 16.523], [2.616, 7.12, 13.41], [8.289, 1.327, 16.351], [0.965, 0.371, 16.605], [8.381, 6.841, 18.751]]}, "run_times": ["melt and quench of 2 cells with the learned potential PET-MAD, 64 runs (169 atoms): 3,051 to 6,367 s each on 4 vCPUs (AMD EPYC).", "r²SCAN relaxation, 128 runs (169 atoms): 98 to 828 s each on 16 vCPUs (AMD EPYC, Intel Xeon).", "HSE06 single point, 3 runs (169 atoms): 492 to 898 s each on 16 vCPUs (AMD EPYC, Intel Xeon)."]}